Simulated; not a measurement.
{"formula": "CePdSn", "space_group": "P-62m", "property": "magnetic ground state among collinear orders", "method": {"name": "r²SCAN", "program": "dft", "known_error": "On compounds of Ce, Yb and the actinides in our tests, it told rightly whether a magnet has a net moment or is an antiferromagnet in 29 of 41, and gave moments to 30 of 43 that have no magnetic order."}, "notes": ["The moments are spins alone, and a site's is that within a sphere whose radius is about 0.4 of its atom's shortest bond.", "The values with spin–orbit coupling rest on a further run, with no atom moved and the spins started along c. All the others leave it out. A small change in Ce's spin doesn't show that the coupling matters little.", "r²SCAN leaves the 4f electron of trivalent Ce at the Fermi level, which can make an insulator a metal. A partly filled 4f shell has several states in r²SCAN, and a calculation can end in one that is up to 0.1 eV per atom above the lowest.", "r²SCAN can give a metal moments that are too large, or that the real one lacks, and can choose the wrong order.", "The moment on Ce is the spin alone, without the orbital moment, which opposes the spin and is usually larger."], "caution": "Some of these results are doubtful; see the notes after them.", "structure": {"cell": {"a": 7.616, "c": 4.185}, "sites": [["Ce", "3f", 0.4157, 0, 0], ["Pd", "1a", 0, 0, 0], ["Pd", "2d", "1/3", "2/3", 0.5], ["Sn", "3g", 0.7512, 0, 0.5]], "relaxed_in": "r²SCAN", "starting_structure": "a calculated one from the Materials Project"}, "values": {"magnetic_order": "antiferromagnetic", "kind_of_order_is_decided_in_this_method": false, "net_moment_μB_per_formula_unit": 0.0, "site_moments_μB": {"Ce": [1.0, -1.0]}, "with_spin_orbit": {"sizes_of_spin_moments_μB": {"Ce": 0.96}}, "without_it_on_the_same_k_points": {"sizes_of_spin_moments_μB": {"Ce": 1.0}}, "list_of_orders": [{"order": "the ground state's order (spins opposed in none of the Ce–Ce pairs at 3.97 Å and all at 4.18 Å)", "energy_meV_per_magnetic_atom": -0.8}, {"order": "spins opposed in 1/3 of the Ce–Ce pairs at 3.97 Å and all at 4.18 Å", "energy_meV_per_magnetic_atom": -0.8}, {"order": "parallel spins", "energy_meV_per_magnetic_atom": 0}, {"order": "spins opposed in 1/3 of the Ce–Ce pairs at 3.97 Å and none at 4.18 Å", "energy_meV_per_magnetic_atom": 1.1}]}, "measured": ["The measured magnetic order is antiferromagnetic, in a phase made at high pressure, by magnetisation and specific heat, at low temperature (Heymann et al., Zeitschrift für Anorganische und Allgemeine Chemie, 2006).", "A real order can be non-collinear, or repeat over a longer distance than any of the few arrangements that are calculated."], "ground_state": {"method": "r²SCAN", "program": "dft", "energy_above_hull_meV_per_atom": 0}, "notes_on_the_results": {"notes": ["By their coarse meshes of k-points, the list's energies can be several meV off.", "The magnetic order is undecided, since the lowest states are too close to rank with confidence. One of them has a net moment of 1.1 μB per formula unit, and the values are for another. Spins are parallel out to 3.97 Å, and opposed in all of the Ce–Ce pairs at 4.18 Å and in none at 5.48 Å. The spins form alternating (001) layers, 4.2 Å apart.", "This is the lowest state found from nine collinear starts. The list's distances and energies, per Ce, are from rougher runs with fewer k-points, on the structure relaxed from parallel spins. With the full k-points, and relaxed only where that promised a gain, this state lies 0.4 meV per Ce below parallel spins. Relaxing this order promised next to no gain, so its structure is the one to which the parallel start relaxed. The list leaves out further states, from +1.3 up.", "Spin–orbit coupling takes the ground state's density of states at the Fermi level from 0.31 to 0.39 per eV per atom."]}}